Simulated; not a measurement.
{"material": "amorphous SiO₂/largely crystalline HfO₂ with an oxide layer of 50% Rb and 50% Tb", "family": "dipole layers between amorphous silica and largely crystalline hafnia", "design": {"dopant": "Rb", "codopant": "Tb", "share": 50}, "added_cations_1e14_per_cm2": {"Rb": 3.63, "Tb": 3.63}, "method": "Learned potentials made this structure. NEP89 quenched the two films, and PET-MAD relaxed them, and then, with every mass set to 25 u, melted the middle of the stack at 5000 K, held it at 3200 K for 4.5 ps, cooled it to 1400 K in 9 ps and then to 100 K, and relaxed it. r²SCAN in our DFT code at 500 eV (PAW, Γ point, dipole correction) then relaxed it for up to 12 steps, towards 0.12 eV/Å. Atoms tagged 0 stayed where the potentials put them, and those tagged 2 moved as one body. The undoped stacks' and crystalline oxides' values were calculated beforehand in our DFT code, with the same PAW files. A threshold shift is the vacuum step of a blank, which is the same stack with a layer of HfO₂, less this stack's. The learned potential is poor for open 4f shells, so it melted Y in place of Tb, and only the DFT relaxation tells the two apart. There Tb is trivalent, with its 4f electrons held in the core, so their levels are left out of the gap.", "check_against_measurements": "This method missed its check: for six elements, differences between mean shifts were 0.32 V off, where 0.25 was allowed and predicting no change gives 0.44. That supports a large change's direction, and not its size. The other quantities are unchecked. No measured shift was compared for Rb. No measured shift was compared for Tb.", "limits": "There is no silicon channel, gate metal or fixed charge, and the layer was put at the interface by hand. The potentials have no explicit long-range electrostatics. PET-MAD's energies favour large dipoles more than r²SCAN's do, so it probably exaggerates differences between layers. The slab's free faces can set its gap. The melt's height is fixed by an assumed volume for each oxide, which the added thickness mostly repeats.", "note": "This is one small glass. Its step scatters from glass to glass by 0.6 to 1.2 V, depending on the layer, so only the mean of many is a prediction. A state's shares are as our DFT code divides it among the atoms, and another division would give other shares.", "caution": "Some of these results are doubtful; see the notes after them.", "zero_of_the_shifts": "The blank only adds HfO₂ to HfO₂, which should shift nothing, yet its vacuum step lies 0.26 ± 0.05 V from that of the stack with no layer, for an unknown cause. So the zero of these shifts is unsure by about that much, and those from the blank were mostly more negative than the measured ones.", "threshold_shift_of_all_cells_V": {"mean": -1.155, "standard_error": 0.095, "cells": 125, "mean_from_the_stack_with_no_layer": -0.887}, "r2SCAN": {"vacuum_step_hafnia_less_silica_eV": 1.289, "slab_gap_eV": 3.595, "highest_filled_state_shares": {"Si": 0.0, "O": 0.95, "Hf": 0.04, "Rb": 0.0, "Tb": 0.01}, "lowest_empty_state_shares": {"Si": 0.22, "O": 0.67, "Hf": 0.02, "Rb": 0.05, "Tb": 0.04}, "threshold_shift_V": -1.685, "largest_force_left_eV_per_angstrom": 0.042, "dopants": {"Rb": {"effective_coordination_number": 6.56, "oxygen_bond_angstrom": 2.922, "share_of_its_oxygens_on_Si": 0.64, "share_of_its_oxygens_on_Hf": 0.44}, "Tb": {"effective_coordination_number": 5.08, "oxygen_bond_angstrom": 2.267, "share_of_its_oxygens_on_Si": 0.12, "share_of_its_oxygens_on_Hf": 0.88}}, "Si_O_Si_bridges": 46, "oxygens_on_one_Si": 5, "O_O_bonds": 0}, "structure_from_the_learned_potentials": {"cell_angstrom": [10.5, 10.5, 30.0], "elements": "Si O O Si Si Si Si O O Si Si O Si O O O O O O Si O O Si O O O O Si O Si O Si O O O O O O Si O O O Si O Si O Si Si O Si O Si Si O O Si O O O O O O O Si O Si O O O O O O O O O O Hf O O O O O O Hf Hf O Hf Hf Hf Hf O Hf O O Hf Hf Hf O O O O O O Hf Hf O O O O O O O Hf O O Hf O O O O O Hf O Hf O O O O O O O Hf O Hf O Hf Hf O O O Hf O Hf Hf O Rb Tb O Tb O O Rb Rb O O Rb Tb O Tb O", "tags": "1110011111001010100011011001101010001010101110000111001010011011011101011112112112111111121112112111212211211121221112212111221212211211211122111111111111111111", "positions_angstrom": [[0.845, 0.147, 13.065], [4.106, 4.431, 10.667], [3.251, 8.122, 11.567], [3.596, 3.694, 6.505], [5.059, 10.08, 8.325], [6.587, 5.635, 13.223], [0.825, 5.043, 12.836], [10.072, 10.191, 12.138], [0.782, 4.245, 11.368], [1.794, 7.383, 11.322], [6.963, 6.134, 8.092], [6.933, 4.547, 8.383], [9.933, 9.338, 10.78], [4.485, 0.013, 5.114], [2.579, 4.781, 12.982], [4.47, 0.942, 7.628], [1.808, 1.198, 12.203], [0.477, 1.61, 7.772], [4.698, 9.013, 7.177], [1.615, 8.083, 6.964], [4.078, 2.683, 12.618], [10.208, 5.762, 9.245], [4.222, 6.594, 6.458], [9.568, 5.26, 12.665], [8.225, 3.626, 10.698], [10.227, 4.294, 7.114], [6.672, 10.283, 8.491], [4.337, 9.226, 11.106], [5.002, 5.317, 13.004], [5.058, 1.201, 6.111], [9.316, 2.678, 13.058], [3.952, 9.093, 5.713], [9.908, 10.405, 9.57], [4.401, 7.62, 5.177], [2.312, 8.982, 5.754], [0.42, 6.954, 6.891], [1.738, 9.516, 13.732], [8.428, 6.353, 7.39], [4.313, 3.23, 9.572], [5.656, 6.439, 7.2], [1.133, 6.714, 12.651], [4.059, 3.789, 8.052], [3.322, 1.505, 11.736], [3.413, 1.988, 10.176], [7.321, 3.303, 9.361], [4.502, 2.638, 5.661], [7.608, 0.792, 7.592], [0.862, 3.185, 7.589], [8.03, 2.126, 8.464], [7.118, 7.706, 10.866], [0.741, 8.414, 10.657], [0.971, 5.003, 9.969], [9.959, 5.845, 7.63], [2.048, 3.235, 6.488], [8.494, 8.569, 10.874], [10.395, 0.1, 8.025], [6.851, 7.071, 9.417], [1.39, 3.783, 9.015], [3.802, 5.15, 5.856], [4.183, 9.635, 9.574], [4.215, 0.124, 11.947], [8.996, 0.065, 7.163], [0.704, 4.363, 14.371], [3.929, 4.32, 12.289], [0.916, 9.347, 7.764], [8.694, 3.946, 12.301], [5.861, 2.703, 9.794], [5.88, 8.722, 11.304], [6.688, 1.162, 6.276], [2.039, 6.213, 10.223], [2.917, 7.122, 7.372], [7.096, 6.575, 11.995], [6.592, 8.414, 20.559], [6.286, 1.785, 20.08], [1.311, 3.643, 20.293], [6.651, 0.332, 24.886], [8.573, 3.774, 18.427], [8.993, 10.189, 20.258], [8.581, 6.109, 23.246], [8.677, 3.25, 16.106], [0.102, 3.942, 17.922], [9.845, 4.068, 22.504], [7.134, 0.759, 15.161], [6.353, 6.214, 16.62], [0.871, 2.085, 18.537], [2.211, 5.608, 16.973], [2.706, 9.738, 19.759], [4.697, 6.973, 20.248], [0.066, 2.443, 21.519], [5.178, 5.909, 23.755], [8.087, 5.69, 17.479], [5.482, 2.334, 21.92], [6.663, 10.356, 18.122], [3.491, 9.5, 23.714], [7.046, 10.401, 20.099], [10.278, 5.986, 21.759], [7.517, 7.687, 22.539], [8.375, 5.023, 19.988], [6.195, 8.229, 16.454], [3.288, 8.005, 21.269], [6.563, 4.91, 24.729], [3.634, 9.585, 15.988], [0.283, 7.61, 23.01], [5.411, 9.951, 23.695], [1.65, 5.127, 18.806], [8.657, 8.336, 18.226], [7.325, 2.775, 22.796], [5.871, 6.354, 21.865], [9.568, 2.479, 19.764], [5.992, 6.518, 18.711], [1.903, 2.572, 22.63], [4.114, 2.91, 20.537], [2.655, 0.644, 22.458], [5.976, 7.979, 23.866], [1.373, 1.004, 20.523], [10.187, 2.742, 14.985], [2.766, 3.15, 18.248], [6.296, 0.364, 22.078], [4.537, 4.196, 22.732], [3.398, 5.486, 19.988], [3.424, 6.64, 24.257], [2.825, 4.13, 21.648], [5.084, 4.841, 16.028], [7.935, 6.858, 19.33], [8.459, 9.366, 23.157], [9.803, 0.9, 22.601], [10.41, 9.135, 16.532], [8.816, 2.496, 24.835], [0.338, 6.209, 19.785], [1.752, 5.735, 22.223], [4.371, 1.386, 23.282], [10.239, 9.556, 18.582], [4.118, 0.455, 18.622], [8.093, 1.025, 23.716], [1.597, 0.023, 18.155], [10.126, 9.361, 21.89], [8.217, 4.152, 23.93], [1.259, 2.159, 16.262], [3.863, 0.048, 21.094], [3.902, 8.324, 18.772], [2.374, 7.768, 23.013], [1.37, 9.699, 22.762], [4.876, 9.457, 17.444], [4.787, 2.326, 18.619], [8.988, 7.567, 21.078], [3.016, 7.112, 14.746], [2.992, 3.756, 16.142], [7.227, 4.142, 13.066], [6.498, 2.771, 15.756], [0.126, 0.848, 14.349], [9.647, 0.85, 17.78], [10.043, 6.505, 15.779], [7.425, 0.912, 12.067], [6.945, 6.33, 14.612], [4.566, 2.209, 16.545], [5.566, 9.271, 14.07], [1.582, 10.381, 15.892], [6.666, 3.143, 17.931], [8.184, 10.056, 16.531], [0.849, 8.896, 20.15]]}, "structure_after_r2SCAN": {"cell_angstrom": [10.5, 10.5, 30.0], "elements": "Si O O Si Si Si Si O O Si Si O Si O O O O O O Si O O Si O O O O Si O Si O Si O O O O O O Si O O O Si O Si O Si Si O Si O Si Si O O Si O O O O O O O Si O Si O O O O O O O O O O Hf O O O O O O Hf Hf O Hf Hf Hf Hf O Hf O O Hf Hf Hf O O O O O O Hf Hf O O O O O O O Hf O O Hf O O O O O Hf O Hf O O O O O O O Hf O Hf O Hf Hf O O O Hf O Hf Hf O Rb Tb O Tb O O Rb Rb O O Rb Tb O Tb O", "tags": "1110011111001010100011011001101010001010101110000111001010011011011101011112112112111111121112112111212211211121221112212111221212211211211122111111111111111111", "positions_angstrom": [[0.771, 0.215, 13.049], [4.041, 4.438, 10.654], [3.211, 8.143, 11.547], [3.596, 3.694, 6.505], [5.059, 10.08, 8.325], [6.501, 5.706, 13.21], [0.764, 5.072, 12.833], [10.002, 10.231, 12.124], [0.763, 4.26, 11.366], [1.754, 7.404, 11.31], [6.963, 6.134, 8.092], [6.933, 4.547, 8.383], [9.892, 9.36, 10.782], [4.485, 0.013, 5.114], [2.512, 4.764, 13.005], [4.47, 0.942, 7.628], [1.739, 1.232, 12.143], [0.477, 1.61, 7.772], [4.698, 9.013, 7.177], [1.615, 8.083, 6.964], [4.023, 2.694, 12.584], [10.196, 5.755, 9.239], [4.222, 6.594, 6.458], [9.524, 5.318, 12.596], [8.168, 3.655, 10.696], [10.227, 4.294, 7.114], [6.672, 10.283, 8.491], [4.297, 9.242, 11.087], [4.932, 5.351, 12.954], [5.058, 1.201, 6.111], [9.243, 2.75, 13.039], [3.952, 9.093, 5.713], [9.9, 10.413, 9.557], [4.401, 7.62, 5.177], [2.312, 8.982, 5.754], [0.42, 6.954, 6.891], [1.652, 9.58, 13.71], [8.428, 6.353, 7.39], [4.285, 3.235, 9.576], [5.656, 6.439, 7.2], [1.108, 6.73, 12.631], [4.059, 3.789, 8.052], [3.259, 1.524, 11.704], [3.374, 1.989, 10.137], [7.298, 3.3, 9.36], [4.502, 2.638, 5.661], [7.608, 0.792, 7.592], [0.862, 3.185, 7.589], [8.03, 2.126, 8.464], [7.079, 7.733, 10.85], [0.697, 8.432, 10.648], [0.962, 5.006, 9.971], [9.959, 5.845, 7.63], [2.048, 3.235, 6.488], [8.453, 8.594, 10.852], [10.395, 0.1, 8.025], [6.836, 7.095, 9.392], [1.39, 3.783, 9.015], [3.802, 5.15, 5.856], [4.156, 9.63, 9.547], [4.152, 0.146, 11.904], [8.996, 0.065, 7.163], [0.596, 4.444, 14.373], [3.86, 4.336, 12.284], [0.916, 9.347, 7.764], [8.622, 4.013, 12.293], [5.833, 2.708, 9.78], [5.842, 8.749, 11.28], [6.688, 1.162, 6.276], [2.009, 6.237, 10.204], [2.917, 7.122, 7.372], [7.049, 6.587, 11.952], [6.371, 8.592, 20.493], [6.078, 1.969, 20.033], [1.102, 3.816, 20.25], [6.431, 0.523, 24.844], [8.382, 3.922, 18.402], [8.769, 10.364, 20.217], [8.361, 6.299, 23.204], [8.512, 3.364, 16.057], [-0.092, 4.09, 17.873], [9.625, 4.259, 22.463], [6.974, 0.898, 15.064], [6.173, 6.359, 16.602], [0.686, 2.241, 18.534], [2.006, 5.792, 16.948], [2.507, 9.874, 19.742], [4.489, 7.132, 20.208], [-0.152, 2.639, 21.498], [4.958, 6.099, 23.714], [7.909, 5.839, 17.441], [5.261, 2.532, 21.884], [6.482, 10.52, 18.082], [3.271, 9.69, 23.672], [6.826, 10.582, 20.076], [10.058, 6.175, 21.739], [7.297, 7.877, 22.498], [8.127, 5.171, 19.948], [6.026, 8.372, 16.41], [3.087, 8.174, 21.228], [6.343, 5.1, 24.688], [3.506, 9.732, 15.965], [0.063, 7.8, 22.968], [5.191, 10.142, 23.654], [1.43, 5.301, 18.776], [8.463, 8.487, 18.192], [7.105, 2.966, 22.754], [5.652, 6.539, 21.818], [9.366, 2.65, 19.729], [5.787, 6.692, 18.656], [1.683, 2.762, 22.589], [3.883, 3.073, 20.5], [2.435, 0.834, 22.416], [5.756, 8.17, 23.824], [1.158, 1.186, 20.481], [10.048, 2.835, 15.001], [2.566, 3.325, 18.209], [6.076, 0.555, 22.037], [4.317, 4.386, 22.691], [3.179, 5.658, 19.954], [3.204, 6.831, 24.216], [2.609, 4.317, 21.613], [4.895, 5.018, 15.958], [7.735, 7.018, 19.3], [8.239, 9.556, 23.115], [9.583, 1.091, 22.559], [10.24, 9.268, 16.504], [8.595, 2.686, 24.793], [0.09, 6.364, 19.732], [1.531, 5.925, 22.182], [4.151, 1.577, 23.24], [10.032, 9.715, 18.562], [3.934, 0.608, 18.589], [7.873, 1.215, 23.675], [1.399, 0.17, 18.148], [9.909, 9.552, 21.864], [7.997, 4.342, 23.889], [1.093, 2.277, 16.247], [3.649, 0.216, 21.062], [3.699, 8.477, 18.738], [2.154, 7.958, 22.972], [1.149, 9.889, 22.72], [4.71, 9.596, 17.443], [4.576, 2.486, 18.59], [8.763, 7.743, 21.037], [2.9, 7.232, 14.777], [2.786, 3.918, 16.1], [7.172, 4.224, 13.074], [6.313, 2.922, 15.707], [0.05, 0.958, 14.296], [9.456, 1.009, 17.722], [9.883, 6.631, 15.752], [7.37, 0.959, 12.21], [6.815, 6.454, 14.574], [4.37, 2.368, 16.507], [5.374, 9.402, 14.074], [1.44, 10.506, 15.902], [6.466, 3.314, 17.875], [8.006, 10.184, 16.492], [0.634, 9.063, 20.126]]}, "notes_on_the_results": {"known_limit": "Where our DFT code holds a lanthanide's 4f shell in the core, it uses pslibrary's PAW files with an added f projector. That projector was set by agreement with VASP, so a repeat in VASP isn't wholly independent. "}, "run_times": ["melt and quench of 2 cells with the learned potential PET-MAD, 64 runs (160 atoms): 2,003 to 4,885 s each on 4 vCPUs (AMD EPYC, Intel Xeon).", "r²SCAN relaxation in our DFT code, 125 runs (160 atoms): 117 to 984 s each on 16 vCPUs (AMD EPYC, Intel Xeon).", "HSE06 single point in our DFT code, 4 runs (160 atoms): 508 to 634 s each on 16 vCPUs (AMD EPYC)."]}